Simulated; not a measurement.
{"material": "amorphous SiO₂/largely crystalline HfO₂ with an oxide layer of 50% Ga and 50% Gd", "family": "dipole layers between amorphous silica and largely crystalline hafnia", "design": {"dopant": "Ga", "codopant": "Gd", "share": 50}, "added_cations_1e14_per_cm2": {"Ga": 3.63, "Gd": 3.63}, "method": "Learned potentials made this structure. NEP89 quenched the two films, and PET-MAD relaxed them, and then, with every mass set to 25 u, melted the middle of the stack at 5000 K, held it at 3200 K for 4.5 ps, cooled it to 1400 K in 9 ps and then to 100 K, and relaxed it. r²SCAN in VASP at 420 eV (PAW, Γ point, dipole correction) then relaxed it for up to 12 steps, towards 0.12 eV/Å. Atoms tagged 0 stayed where the potentials put them, and those tagged 2 moved as one body. A threshold shift is the vacuum step of a blank, which is the same stack with a layer of HfO₂, less this stack's. The learned potential is poor for open 4f shells, so it melted Y in place of Gd, and only the DFT relaxation tells the two apart. There Gd is trivalent, with its 4f electrons held in the core, so their levels are left out of the gap. Our DFT code has no PAW file of Eu, Gd or Yb with 4f in the core, so VASP calculated these cells. The undoped ones are our DFT code's.", "check_against_measurements": "This method missed its check: for six elements, differences between mean shifts were 0.32 V off, where 0.25 was allowed and predicting no change gives 0.44. That supports a large change's direction, and not its size. The other quantities are unchecked. No measured shift was compared for Ga. Measured with Gd alone, in other stacks: about −0.35 V from a cap of unknown dose, though +0.11 V without the gate's silicon overlayer (Caraveo-Frescas et al., Applied Physics Letters, 2012).", "limits": "There is no silicon channel, gate metal or fixed charge, and the layer was put at the interface by hand. The potentials have no explicit long-range electrostatics. PET-MAD's energies favour large dipoles more than r²SCAN's do, so it probably exaggerates differences between layers. The slab's free faces can set its gap. The melt's height is fixed by an assumed volume for each oxide, which the added thickness mostly repeats.", "note": "This is one small glass. Its step scatters from glass to glass by 0.6 to 1.2 V, depending on the layer, so only the mean of many is a prediction. A state's shares are of its weight inside VASP's PAW spheres, and another division would give other shares.", "zero_of_the_shifts": "The blank only adds HfO₂ to HfO₂, which should shift nothing, yet its vacuum step lies 0.26 ± 0.05 V from that of the stack with no layer, for an unknown cause. So the zero of these shifts is unsure by about that much, and those from the blank were mostly more negative than the measured ones. This layer's mean shift is negative from the blank and positive from the stack with no layer, so the calculation doesn't show which way it moves a threshold.", "threshold_shift_of_all_cells_V": {"mean": -0.247, "standard_error": 0.072, "cells": 127, "mean_from_the_stack_with_no_layer": 0.017}, "r2SCAN": {"vacuum_step_hafnia_less_silica_eV": -1.857, "slab_gap_eV": 3.974, "highest_filled_state_shares": {"O": 0.95, "Si": 0.0, "Hf": 0.0, "Gd": 0.03, "Ga": 0.01}, "lowest_empty_state_shares": {"O": 0.15, "Si": 0.0, "Hf": 0.85, "Gd": 0.0, "Ga": 0.0}, "threshold_shift_V": 0.712, "largest_force_left_eV_per_angstrom": 0.261, "dopants": {"Ga": {"effective_coordination_number": 3.81, "oxygen_bond_angstrom": 1.846, "share_of_its_oxygens_on_Si": 0.33, "share_of_its_oxygens_on_Hf": 0.53}, "Gd": {"effective_coordination_number": 5.12, "oxygen_bond_angstrom": 2.291, "share_of_its_oxygens_on_Si": 0.6, "share_of_its_oxygens_on_Hf": 0.27}}, "Si_O_Si_bridges": 43, "oxygens_on_one_Si": 10, "O_O_bonds": 0}, "structure_from_the_learned_potentials": {"cell_angstrom": [10.5, 10.5, 29.0], "elements": "O O O O O O O O O Si O O Si Si O Si Si Si O O O O O O O Si O O O O O Si O O O O O O O O O O Si Si Si O Si O O O Si O O O Si Si O O Si Si Si O Si O Si Si O O Si O Si Si O Hf O O Hf Hf Hf O O Hf Hf O O O O Hf O O O O Hf Hf Hf Hf Hf O O O O Hf Hf O O O Hf O Hf O O O Hf Hf O O Hf O O Hf O Hf O O O Hf Hf O O O O O O Hf O O O O O O O O O O O Gd O Gd Gd O O O Ga O Gd O O O Ga O Ga O O Ga", "tags": "01101110110101000101001000100111001000011100110111111101000100000100111121112212122111121122111111222112222212221121222222121221111122122212111111111111111111111111", "positions_angstrom": [[2.528, 2.356, 7.857], [2.392, 7.933, 11.095], [10.302, 0.694, 12.585], [9.384, 2.866, 5.584], [2.855, 3.333, 12.031], [1.206, 5.202, 10.91], [7.664, 10.478, 13.012], [5.701, 1.542, 8.242], [4.648, 1.824, 10.724], [2.413, 8.586, 9.615], [9.777, 0.232, 5.853], [10.336, 7.586, 10.087], [1.121, 2.605, 8.631], [0.014, 2.083, 13.365], [4.651, 5.591, 5.314], [5.046, 5.304, 8.468], [5.757, 1.38, 6.629], [10.146, 9.183, 9.719], [10.267, 6.33, 7.669], [9.4, 2.281, 14.533], [6.161, 8.542, 7.971], [0.676, 4.146, 8.474], [4.315, 6.768, 12.389], [8.3, 8.687, 6.302], [2.06, 7.514, 8.454], [2.782, 2.344, 6.238], [3.792, 9.277, 12.99], [6.246, 7.569, 5.528], [6.214, 5.723, 7.436], [9.189, 9.718, 10.896], [1.212, 9.703, 9.639], [10.319, 6.127, 10.842], [2.756, 3.814, 5.55], [6.211, 10.37, 6.154], [6.994, 2.953, 10.661], [10.495, 1.789, 7.789], [9.468, 9.701, 8.308], [2.093, 6.323, 6.145], [4.251, 1.66, 6.016], [3.924, 9.119, 9.31], [1.254, 2.464, 10.222], [6.02, 8.178, 10.721], [6.706, 8.83, 6.474], [8.045, 3.649, 6.17], [3.149, 7.876, 12.524], [4.134, 1.284, 13.339], [3.29, 5.213, 6.132], [6.549, 5.656, 11.581], [0.229, 3.362, 12.427], [4.723, 6.639, 9.285], [4.222, 2.45, 12.214], [5.282, 3.991, 9.307], [6.463, 7.98, 13.218], [9.836, 6.296, 12.349], [1.117, 7.121, 7.183], [6.772, 4.038, 11.955], [1.428, 1.684, 5.589], [7.371, 4.934, 5.342], [9.78, 4.975, 8.435], [1.429, 3.639, 11.361], [6.162, 5.963, 5.831], [6.855, 2.518, 6.194], [9.676, 9.382, 6.737], [8.59, 4.231, 7.61], [10.389, 1.69, 6.157], [5.264, 8.171, 9.281], [3.717, 4.89, 7.663], [0.492, 8.458, 6.492], [5.888, 7.091, 11.982], [9.276, 5.268, 9.933], [5.715, 2.482, 9.674], [9.106, 10.075, 12.479], [3.654, 9.129, 23.686], [3.587, 4.512, 18.05], [7.121, 2.718, 19.988], [4.008, 4.713, 16.14], [1.905, 2.728, 23.256], [1.905, 7.978, 23.253], [0.244, 4.16, 18.412], [7.156, 6.688, 23.622], [3.711, 0.582, 19.999], [3.654, 5.314, 22.155], [5.405, 7.977, 23.254], [9.406, 5.834, 17.858], [8.998, 8.44, 17.1], [6.954, 3.854, 16.498], [7.233, 5.563, 19.98], [0.158, 0.064, 22.155], [1.789, 5.583, 18.025], [2.237, 3.018, 18.396], [0.152, 3.879, 23.679], [5.404, 9.444, 21.866], [1.825, 1.452, 19.596], [5.546, 1.465, 19.62], [5.356, 7.083, 19.407], [0.084, 9.716, 17.972], [6.954, 4.107, 18.524], [7.301, 8.058, 19.321], [0.156, 6.69, 23.622], [3.656, 1.439, 23.628], [1.905, 4.193, 21.864], [7.171, 9.543, 17.776], [3.866, 9.698, 17.776], [8.907, 9.448, 21.862], [1.907, 1.466, 21.674], [8.908, 6.719, 21.668], [8.905, 2.726, 23.249], [0.156, 9.131, 23.68], [8.875, 1.675, 19.586], [7.152, 3.877, 23.675], [5.402, 1.465, 21.668], [7.156, 1.438, 23.619], [8.926, 6.896, 19.587], [1.796, 7.013, 19.447], [5.405, 6.716, 21.67], [8.809, 0.389, 17.992], [5.403, 2.727, 23.249], [8.904, 4.196, 21.861], [8.91, 1.468, 21.666], [0.154, 5.313, 22.154], [1.907, 6.715, 21.671], [7.155, 0.061, 22.153], [0.107, 0.257, 19.924], [3.655, 3.88, 23.682], [0.187, 2.717, 19.836], [7.154, 5.313, 22.154], [3.655, 0.062, 22.159], [0.156, 3.579, 16.477], [5.509, 0.391, 17.91], [8.824, 3.324, 18.359], [3.677, 5.644, 19.898], [3.464, 8.165, 19.297], [1.908, 9.442, 21.862], [8.906, 7.98, 23.25], [7.155, 0.21, 19.991], [3.655, 6.688, 23.626], [0.155, 1.438, 23.626], [5.402, 4.194, 21.859], [1.227, 8.039, 17.375], [7.155, 9.129, 23.679], [5.053, 3.175, 18.645], [0.159, 5.555, 20.069], [7.051, 6.12, 15.243], [0.02, 8.132, 19.56], [7.893, 3.998, 13.079], [8.596, 4.368, 15.029], [9.656, 8.853, 13.472], [7.958, 8.012, 14.818], [5.684, 10.136, 13.849], [5.54, 5.677, 17.989], [3.726, 9.936, 15.841], [1.993, 0.02, 18.196], [0.23, 1.895, 15.86], [6.827, 9.57, 15.775], [2.331, 10.366, 14.349], [9.929, 6.537, 15.066], [5.403, 8.347, 17.794], [1.365, 1.855, 14.285], [10.316, 7.046, 16.776], [0.459, 0.13, 16.141], [5.72, 5.198, 15.997], [1.945, 7.753, 13.659], [5.365, 3.523, 12.622], [0.204, 7.301, 13.538]]}, "structure_after_r2SCAN": {"cell_angstrom": [10.5, 10.5, 29.0], "elements": "O O O O O O O O O Si O O Si Si O Si Si Si O O O O O O O Si O O O O O Si O O O O O O O O O O Si Si Si O Si O O O Si O O O Si Si O O Si Si Si O Si O Si Si O O Si O Si Si O Hf O O Hf Hf Hf O O Hf Hf O O O O Hf O O O O Hf Hf Hf Hf Hf O O O O Hf Hf O O O Hf O Hf O O O Hf Hf O O Hf O O Hf O Hf O O O Hf Hf O O O O O O Hf O O O O O O O O O O O Gd O Gd Gd O O O Ga O Gd O O O Ga O Ga O O Ga", "tags": "01101110110101000101001000100111001000011100110111111101000100000100111121112212122111121122111111222112222212221121222222121221111122122212111111111111111111111111", "positions_angstrom": [[2.528, 2.356, 7.857], [2.463, 7.962, 11.108], [10.249, 0.989, 12.241], [9.384, 2.866, 5.584], [3.004, 3.41, 11.967], [1.314, 5.28, 10.843], [7.924, 10.357, 13.117], [5.701, 1.542, 8.242], [4.743, 1.818, 10.734], [2.443, 8.588, 9.605], [9.777, 0.232, 5.853], [10.384, 7.6, 10.064], [1.121, 2.605, 8.631], [0.147, 2.167, 13.246], [4.651, 5.591, 5.314], [5.046, 5.304, 8.468], [5.757, 1.38, 6.629], [10.182, 9.185, 9.686], [10.267, 6.33, 7.669], [9.621, 2.332, 14.504], [6.161, 8.542, 7.971], [0.676, 4.146, 8.474], [4.49, 6.778, 12.312], [8.3, 8.687, 6.302], [2.06, 7.514, 8.454], [2.782, 2.344, 6.238], [4.041, 9.33, 12.85], [6.246, 7.569, 5.528], [6.214, 5.723, 7.436], [9.199, 9.717, 10.832], [1.247, 9.714, 9.629], [10.395, 6.151, 10.818], [2.756, 3.814, 5.55], [6.211, 10.37, 6.154], [7.086, 2.96, 10.546], [10.495, 1.789, 7.789], [9.468, 9.701, 8.308], [2.093, 6.323, 6.145], [4.251, 1.66, 6.016], [3.953, 9.12, 9.307], [1.306, 2.526, 10.233], [6.135, 8.179, 10.653], [6.706, 8.83, 6.474], [8.045, 3.649, 6.17], [3.373, 7.923, 12.454], [4.266, 1.362, 13.344], [3.29, 5.213, 6.132], [6.721, 5.678, 11.509], [0.414, 3.562, 12.481], [4.727, 6.642, 9.287], [4.352, 2.506, 12.197], [5.269, 3.993, 9.319], [6.623, 8.021, 13.141], [9.98, 6.372, 12.358], [1.117, 7.121, 7.183], [6.921, 4.048, 11.84], [1.428, 1.684, 5.589], [7.371, 4.934, 5.342], [9.78, 4.975, 8.435], [1.566, 3.731, 11.328], [6.162, 5.963, 5.831], [6.855, 2.518, 6.194], [9.676, 9.382, 6.737], [8.59, 4.231, 7.61], [10.389, 1.69, 6.157], [5.289, 8.168, 9.274], [3.717, 4.89, 7.663], [0.492, 8.458, 6.492], [6.061, 7.109, 11.922], [9.326, 5.272, 9.956], [5.755, 2.486, 9.641], [9.31, 10.175, 12.371], [4.156, 9.294, 23.446], [4.074, 4.663, 17.85], [7.615, 2.864, 19.744], [4.455, 4.825, 15.944], [2.407, 2.894, 23.016], [2.407, 8.143, 23.013], [0.74, 4.29, 18.177], [7.658, 6.854, 23.382], [4.207, 0.716, 19.764], [4.156, 5.479, 21.915], [5.907, 8.142, 23.014], [9.894, 5.943, 17.668], [9.449, 8.522, 17.187], [7.442, 4.011, 16.301], [7.748, 5.709, 19.754], [0.66, 0.229, 21.915], [2.281, 5.713, 17.813], [2.774, 3.174, 18.244], [0.654, 4.044, 23.439], [5.905, 9.609, 21.626], [2.325, 1.603, 19.375], [6.027, 1.648, 19.39], [5.84, 7.214, 19.226], [0.56, 9.832, 17.88], [7.452, 4.271, 18.3], [7.744, 8.204, 19.233], [0.658, 6.855, 23.382], [4.158, 1.604, 23.388], [2.407, 4.358, 21.624], [7.65, 9.686, 17.695], [4.352, 9.84, 17.65], [9.409, 9.613, 21.622], [2.409, 1.632, 21.434], [9.41, 6.884, 21.428], [9.407, 2.892, 23.008], [0.658, 9.296, 23.44], [9.367, 1.85, 19.363], [7.654, 4.043, 23.435], [5.903, 1.63, 21.428], [7.658, 1.603, 23.379], [9.405, 7.076, 19.341], [2.272, 7.135, 19.244], [5.907, 6.881, 21.43], [9.326, 0.545, 17.812], [5.905, 2.893, 23.009], [9.406, 4.361, 21.621], [9.412, 1.633, 21.426], [0.656, 5.478, 21.914], [2.409, 6.88, 21.43], [7.657, 0.226, 21.913], [0.609, 0.407, 19.738], [4.157, 4.045, 23.441], [0.686, 2.841, 19.581], [7.656, 5.478, 21.913], [4.157, 0.228, 21.919], [0.707, 3.62, 16.306], [5.974, 0.551, 17.722], [9.317, 3.485, 18.16], [4.176, 5.784, 19.693], [3.926, 8.296, 19.11], [2.41, 9.607, 21.622], [9.408, 8.145, 23.01], [7.636, 0.374, 19.759], [4.156, 6.853, 23.385], [0.657, 1.604, 23.385], [5.904, 4.359, 21.619], [1.695, 8.173, 17.213], [7.657, 9.294, 23.439], [5.551, 3.353, 18.444], [0.656, 5.699, 19.847], [7.469, 6.247, 14.996], [0.54, 8.269, 19.431], [8.11, 3.954, 12.889], [9.004, 4.565, 14.718], [10.152, 9.073, 13.298], [8.3, 8.208, 14.562], [5.851, 10.216, 13.888], [6.024, 5.844, 17.776], [4.207, 9.994, 15.692], [2.465, 0.179, 17.98], [0.522, 1.923, 15.731], [7.258, 9.652, 15.74], [2.574, 10.341, 14.306], [10.282, 6.734, 14.93], [5.886, 8.52, 17.689], [1.527, 1.778, 14.043], [10.77, 7.195, 16.608], [0.848, 0.151, 15.997], [6.166, 5.316, 15.794], [2.266, 7.799, 13.671], [5.527, 3.564, 12.556], [0.534, 7.43, 13.377]]}, "run_times": ["melt and quench of 2 cells with the learned potential PET-MAD, 64 runs (164 atoms): 2,057 to 6,006 s each on 4 vCPUs (AMD EPYC, Intel Xeon).", "r²SCAN relaxation in VASP, 128 runs (164 atoms): 803 to 10,857 s each on 16 vCPUs (AMD EPYC, Intel Xeon).", "HSE06 single point in VASP, 4 runs (164 atoms): 1,574 to 2,315 s each on 16 vCPUs (AMD EPYC, Intel Xeon)."]}